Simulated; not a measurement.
{"formula": "PdGa5", "space_group": "P2_1/m", "property": "orbital make-up of the electronic states", "method": {"name": "r²SCAN, with Löwdin's projections of the states", "program": "our DFT code", "known_error": "In our tests on 61 crystals, our DFT code and VASP agreed within 0.05 eV on a centre and 1 point on a share nine times in ten, but another choice of orbitals often changes a share by 10 to 60% of itself, and typically moves a centre by 0.1 eV, or by 0.3 for an early metal's d and 0.7 for a metal's p."}, "notes": ["Our DFT code projects the states on free atoms' orbitals, made orthogonal by Löwdin's method, and our own script averages over energy, so counts and shares are approximate.", "A shell's centre is the mean energy of the middle 80% of its filled states, over all its element's atoms, and its marks are the means around their 10% and 90% points. Its count includes its share of the bonds, so a formally empty shell has one too.", "Energies are from the Fermi level, and states are counted down to −12 eV, or −17 for Ga 4s and Ga 4p. A shell may have gaps between its marks, so its centre is a mean and needn't be a level. Weight in a distant band can pull a mark far out, and the centre too.", "Densities of states are of both spins, and are converged to about 5%, except beside narrow peaks and in dips. Those at the Fermi level are averaged over about 0.1 eV, so beside a steep edge they take in its tail.", "The rest of the states lies in shells that aren't named, such as most elements' outer s, or in no orbital, as between the atoms. Most metals' empty p shells aren't projected on, so their neighbours' counts and shares take in part of that weight."], "caution": "The crystal's structure or ground state is in some doubt; see the notes after the results.", "values": {"filled_shells": {"Pd 4d": {"electrons_per_atom": 9.2, "centre_eV": -4.22, "lower_mark_eV": -5.9, "upper_mark_eV": -2.5}, "Ga 4s": {"electrons_per_atom": 1.1, "centre_eV": -6.22, "lower_mark_eV": -10.2, "upper_mark_eV": -1.5}, "Ga 4p": {"electrons_per_atom": 1.9, "centre_eV": -4.07, "lower_mark_eV": -9.0, "upper_mark_eV": -0.8}}, "states_at_the_fermi_level_per_eV_per_atom": 0.21, "mean_states_per_eV_per_atom_in_ranges_from_the_fermi_level": {"−1.5 to 0 eV": 0.32, "−0.3 to 0 eV": 0.24, "0 to 0.3 eV": 0.21, "0 to 1.5 eV": 0.31}, "shares_at_the_fermi_level_percent": {"Ga 4p": 67, "Ga 4s": 21, "Pd 4d": 9, "the rest": 3}, "states_at_the_fermi_level_per_eV_per_atom_of_its_element": {"Pd 4d": 0.12, "Ga 4s": 0.053, "Ga 4p": 0.17}}, "structure": {"cell": {"a": 3.992, "b": 12.288, "c": 4.774, "beta": 114.55}, "sites": [["Pd", "2e", 0.135, 0.25, 0.2752], ["Ga", "2e", 0.8437, 0.25, 0.6928], ["Ga", "4f", 0.2775, 0.0665, 0.5565], ["Ga", "4f", 0.4394, 0.6201, 0.8757]], "relaxed_in": "r²SCAN", "starting_structure": "a calculated one from the Alexandria database"}, "ground_state": {"method": "r²SCAN", "program": "our DFT code", "energy_above_hull_meV_per_atom": 33, "magnetic_order": "none"}, "notes_on_the_results": {"notes": ["Within 1.5 eV of the Fermi level the density of states, per eV and atom and averaged over about 0.1 eV, is highest (0.40) at −0.85 eV. Within 1.5 eV of the Fermi level it is lowest (0.21) at +0.05 eV.", "The remaining notes are on the crystal's structure and ground state.", "The crystal's structure is within 0.1 Å of space group Cmcm.", "Another structure of this formula, a measured one (COD 1522867) in space group I4/mcm, lies 20 meV per atom below the crystal."]}, "run_times": {"this_property": ["Our DFT code, r²SCAN single point with density of states (12 atoms, 240 k-points, 1,620-point k-mesh for the density of states): 91 s on 16 vCPUs (Intel Xeon)."]}}